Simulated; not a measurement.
{"formula": "RhBe", "space_group": "Pm-3m", "property": "surface energy and work function", "of": {"face": "(1 1 1)", "terminations": ["Be, with Rh at 0.80 Å beneath it as cut", "Rh, with Be at 0.80 Å beneath it as cut"]}, "method": {"name": "r²SCAN on a slab", "program": "dft", "known_error": "In our r²SCAN tests, work functions were 0.2 eV too low on average and up to 0.7 (37 faces of 16 crystals), and five elements' mean surface energies within 21% of measurement; compounds' are untested."}, "notes": ["The surface stress is rough: in our test on one face of a metal, it went from 0.8 to 1.9 N/m with the mesh and the thickness.", "The cut breaks 45.3 Rh–Be (2.39 Å), 22.7 Be–Be (2.76 Å) and 22.7 Rh–Rh (2.76 Å) bonds per nm², for the two new faces together.", "The slab's two sides differ, so its energy and stress are their means, and any pair of numbers is in the order of the terminations.", "The slab is bare and stoichiometric. A learned potential (PET-OMat) chose its cut and starting positions, from which r²SCAN relaxed it, with its middle held. A reconstruction may have been missed, and no other thickness was tried."], "values": {"mean_surface_energy_J_per_m2": 2.9, "work_function_eV": [4.81, 4.36], "mean_tensile_surface_stress_averaged_over_directions_N_per_m": 3.2, "outer_atoms_move_out_from_slab_middle_A": [{"Be": -0.28}, {"Rh": -0.06}]}, "structure": {"cell": {"a": 2.764}, "sites": [["Rh", "1a", 0, 0, 0], ["Be", "1b", 0.5, 0.5, 0.5]], "relaxed_in": "r²SCAN", "starting_structure": "a calculated one from the Materials Project", "slab": {"atoms": 20, "thickness_A": 16.0, "surface_cell": {"a": 3.91, "b": 3.91, "gamma": 60.0}}}, "ground_state": {"method": "r²SCAN", "program": "dft", "energy_above_hull_meV_per_atom": 0, "magnetic_order": "none"}, "notes_on_the_results": {"notes": ["Another cut of this face gives 2.81 J/m²."]}, "run_times": {"this_property": ["The learned potential PET-OMat, first guess at the structure, which DFT may not use (2 atoms): 10 s on 4 vCPUs (AMD EPYC).", "The learned potential PET-OMat, screening and relaxations of candidate slabs, 3 runs (at most 112 atoms): from 22 s (1 face) to 61 s (7 faces) on 16 vCPUs (AMD EPYC), summing to 1.8 min.", "r²SCAN relaxation in a fixed cell (16 atoms, 140 k-points, cell with vacuum, 5 steps): 26 s on 4 vCPUs (AMD EPYC 9R45).", "r²SCAN single point (16 atoms, 280 k-points, cell with vacuum): 50 s on 16 vCPUs (Intel Xeon).", "r²SCAN single point (2 atoms, 9,520 k-points): 15 s on 4 vCPUs (Intel Xeon 6975P-C).", "r²SCAN relaxation in a fixed cell, 3 runs (cell with vacuum, 5 steps): from 11 s (12 atoms, 196 k-points) to 48 s (40 atoms, 60 k-points) on 16 vCPUs (AMD EPYC), summing to 74 s.", "r²SCAN single point, 4 runs: from 10 s (2 atoms, 9,600 k-points) to 39 s (4 atoms, 4,592 k-points) on 4 vCPUs (AMD EPYC), summing to 1.7 min.", "r²SCAN single point, 2 runs (cell with vacuum): 10 s (20 atoms, 196 k-points) and 40 s (40 atoms, 112 k-points) on 16 vCPUs (AMD EPYC).", "Together these used 86 vCPU-minutes.", "These runs were for 4 cuts of its faces together."]}}